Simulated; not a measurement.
{"material": "amorphous SiO₂/largely crystalline HfO₂ with an oxide layer of 75% Mo and 25% Te", "family": "dipole layers between amorphous silica and largely crystalline hafnia", "design": {"dopant": "Te", "codopant": "Mo", "share": 75}, "added_cations_1e14_per_cm2": {"Mo": 5.44, "Te": 1.81}, "method": "Learned potentials made this structure. NEP89 quenched the two films, and PET-MAD relaxed them, and then, with every mass set to 25 u, melted the middle of the stack at 5000 K, held it at 3200 K for 4.5 ps, cooled it to 1400 K in 9 ps and then to 100 K, and relaxed it. r²SCAN at 500 eV (PAW, Γ point, dipole correction) then relaxed it for up to 12 steps, towards 0.12 eV/Å. Atoms tagged 0 stayed where the potentials put them, and those tagged 2 moved as one body. The undoped stacks' and crystalline oxides' values were calculated beforehand in the DFT code, with the same PAW files. A threshold shift is the vacuum step of a blank, which is the same stack with a layer of HfO₂, less this stack's.", "check_against_measurements": "This method missed its check: for six elements, differences between mean shifts were 0.32 V off, where 0.25 was allowed and predicting no change gives 0.44. That supports a large change's direction, and not its size. The other quantities are unchecked. No measured shift was compared for Mo. No measured shift was compared for Te.", "limits": "There is no silicon channel, gate metal or fixed charge, and the layer was put at the interface by hand. The potentials have no explicit long-range electrostatics. PET-MAD's energies favour large dipoles more than r²SCAN's do, so it probably exaggerates differences between layers. The slab's free faces can set its gap. The melt's height is fixed by an assumed volume for each oxide, which the added thickness mostly repeats.", "note": "This is one small glass. Its step scatters from glass to glass by 0.6 to 1.2 V, depending on the layer, so only the mean of many is a prediction. A state's shares are as the DFT code divides it among the atoms, and another division would give other shares.", "zero_of_the_shifts": "The blank only adds HfO₂ to HfO₂, which should shift nothing, yet its vacuum step lies 0.26 ± 0.05 V from that of the stack with no layer, for an unknown cause. So the zero of these shifts is unsure by about that much, and those from the blank were mostly more negative than the measured ones.", "threshold_shift_of_all_cells_V": {"mean": -0.479, "standard_error": 0.072, "cells": 123, "mean_from_the_stack_with_no_layer": -0.195}, "left_out_of_the_mean_because": "the gap was under 0.2 eV", "r2SCAN": {"vacuum_step_hafnia_less_silica_eV": -2.589, "slab_gap_eV": 0.044, "highest_filled_state_shares": {"Si": 0.06, "O": 0.94, "Hf": 0.0, "Mo": 0.0, "Te": 0.0}, "lowest_empty_state_shares": {"Si": 0.0, "O": 0.44, "Hf": 0.09, "Mo": 0.07, "Te": 0.41}, "threshold_shift_V": 1.968, "largest_force_left_eV_per_angstrom": 0.115, "dopants": {"Mo": {"effective_coordination_number": 3.85, "oxygen_bond_angstrom": 1.76, "share_of_its_oxygens_on_Si": 0.21, "share_of_its_oxygens_on_Hf": 0.5}, "Te": {"effective_coordination_number": 3.26, "oxygen_bond_angstrom": 1.952, "share_of_its_oxygens_on_Si": 0.29, "share_of_its_oxygens_on_Hf": 0.71}}, "Si_O_Si_bridges": 41, "oxygens_on_one_Si": 14, "O_O_bonds": 0}, "structure_from_the_learned_potentials": {"cell_angstrom": [10.5, 10.5, 31.0], "elements": "Si O O Si Si O O O O Si O O O Si O Si O Si O O O O Si O Si Si Si Si O O Si O O O Si Si Si Si O O O O Si O O O Si O O O O O O O O Si O O O O O O O O O Si O Si O Si O Si O O O Hf O O Hf O Hf Hf Hf O O Hf Hf O Hf O O O Hf O Hf O O O O O Hf Hf O O Hf O Hf O O O O O O Hf Hf O O Hf O O O O O Hf O Hf O O O Hf O Hf O O O Hf Hf O O Hf O O O O O Mo O O Mo Te O O O O O O O Te Mo O O O O Mo Mo O O O O Mo O O O O", "tags": "011110101110101011011100011100110011010010000101001111111101111000100001212211212121211222211211112122212211112111122122121122222212211212112121111111111111111111111111111111", "positions_angstrom": [[6.169, 8.598, 8.664], [0.286, 10.39, 11.895], [9.629, 3.164, 9.81], [9.348, 10.026, 11.196], [7.496, 3.716, 14.992], [3.147, 6.063, 6.905], [3.142, 5.082, 10.804], [7.966, 6.501, 6.161], [5.465, 8.011, 10.027], [6.807, 10.11, 12.972], [5.752, 1.119, 18.114], [3.481, 0.656, 8.324], [9.811, 3.079, 12.375], [1.668, 5.991, 7.595], [6.185, 8.752, 12.392], [1.436, 3.488, 6.296], [2.52, 8.944, 13.212], [3.087, 3.498, 11.07], [7.749, 8.847, 8.855], [0.744, 1.931, 14.305], [5.358, 1.149, 10.31], [1.675, 7.029, 11.796], [9.06, 3.06, 6.641], [9.16, 4.525, 7.286], [2.323, 1.757, 8.512], [9.804, 4.089, 11.095], [7.155, 4.751, 12.019], [1.8, 5.99, 10.554], [2.502, 4.258, 5.282], [5.231, 5.897, 5.505], [9.282, 8.337, 8.932], [8.607, 5.11, 11.438], [0.892, 1.212, 9.034], [1.892, 6.64, 9.075], [5.567, 7.5, 11.549], [10.133, 3.1, 13.944], [6.396, 6.218, 6.649], [2.758, 7.33, 12.985], [6.425, 4.864, 7.586], [9.197, 1.808, 7.675], [5.16, 6.247, 17.004], [5.918, 7.503, 7.504], [6.14, 3.351, 7.009], [2.119, 2.193, 6.96], [5.834, 2.175, 8.078], [2.889, 2.809, 9.632], [3.899, 4.96, 5.932], [4.191, 7.196, 12.303], [10.445, 3.09, 5.701], [4.702, 3.563, 6.26], [2.58, 6.521, 14.336], [6.24, 2.845, 15.607], [0.572, 4.986, 10.738], [8.764, 2.739, 14.778], [6.309, 6.066, 11.662], [5.708, 2.105, 11.539], [4.394, 2.998, 11.918], [9.044, 0.674, 10.108], [7.493, 2.953, 6.126], [6.786, 3.301, 11.348], [9.502, 8.539, 10.594], [10.33, 9.175, 8.117], [7.096, 4.502, 13.65], [9.209, 6.753, 8.492], [0.376, 6.528, 6.674], [5.028, 0.92, 8.743], [8.316, 10.178, 12.441], [9.854, 1.72, 9.157], [5.696, 10.062, 8.243], [9.309, 6.097, 7.044], [1.32, 4.409, 7.655], [8.364, 3.886, 20.692], [7.366, 10.175, 23.9], [9.318, 1.279, 17.83], [2.113, 2.44, 25.665], [5.617, 3.811, 24.19], [0.392, 10.408, 19.687], [1.104, 2.73, 19.558], [3.868, 6.395, 25.293], [7.426, 5.164, 20.876], [2.116, 3.81, 24.192], [1.68, 5.199, 15.54], [9.116, 9.061, 24.193], [3.548, 0.824, 19.751], [5.619, 5.249, 25.716], [7.591, 0.889, 21.855], [10.229, 2.95, 18.175], [7.365, 7.649, 23.708], [0.368, 6.396, 25.293], [0.363, 7.648, 23.708], [9.116, 7.691, 25.666], [5.76, 8.862, 21.975], [2.147, 10.011, 20.383], [5.618, 10.5, 25.715], [9.12, 10.193, 18.905], [2.463, 8.944, 22.045], [0.32, 6.75, 16.03], [5.438, 0.921, 21.491], [2.113, 7.69, 25.668], [9.912, 8.467, 18.119], [2.115, 9.06, 24.194], [7.368, 6.396, 25.292], [3.861, 7.648, 23.709], [4.167, 0.917, 15.873], [0.366, 1.147, 25.29], [0.366, 10.174, 23.902], [0.537, 2.343, 21.601], [1.685, 7.91, 19.786], [2.297, 8.603, 17.26], [5.129, 8.812, 17.132], [0.362, 2.398, 23.706], [7.399, 10.282, 20.018], [9.478, 1.088, 21.653], [5.473, 4.784, 20.581], [5.333, 10.427, 19.788], [9.116, 10.499, 25.716], [3.86, 2.398, 23.707], [3.75, 7.397, 18.059], [0.368, 4.925, 23.903], [2.117, 10.498, 25.717], [2.15, 3.508, 22.099], [5.614, 2.441, 25.661], [9.792, 6.861, 21.213], [3.822, 7.478, 21.551], [2.119, 5.248, 25.718], [3.867, 1.147, 25.291], [9.114, 2.441, 25.662], [3.867, 4.924, 23.903], [5.614, 7.691, 25.664], [9.117, 3.812, 24.19], [3.924, 6.092, 19.686], [7.367, 1.148, 25.289], [3.866, 10.174, 23.903], [2.923, 3.728, 14.808], [1.137, 3.824, 17.105], [5.616, 9.062, 24.192], [3.744, 2.233, 21.575], [7.362, 2.4, 23.706], [5.286, 3.601, 22.114], [2.546, 4.259, 18.7], [9.118, 5.25, 25.716], [7.856, 4.748, 16.224], [7.367, 4.927, 23.9], [5.468, 6.386, 21.816], [2.034, 0.98, 21.767], [2.02, 9.846, 11.643], [6.089, 1.054, 12.726], [0.132, 9.537, 15.616], [6.642, 8.957, 16.166], [2.578, 2.212, 13.776], [0.175, 4.517, 14.445], [7.76, 9.66, 17.275], [3.84, 3.189, 17.387], [7.439, 6.83, 18.484], [1.955, 3.187, 12.228], [2.191, 6.239, 21.941], [6.214, 4.36, 18.556], [7.34, 7.701, 21.677], [5.024, 2.057, 16.779], [0.966, 5.279, 19.561], [3.906, 3.493, 19.982], [7.198, 7.383, 15.79], [7.444, 2.552, 20.731], [0.915, 6.593, 20.738], [0.558, 8.35, 16.737], [2.645, 5.846, 17.367], [9.017, 4.028, 19.204], [2.433, 9.14, 10.185], [4.136, 8.735, 19.778], [6.762, 5.642, 17.47], [9.493, 3.811, 21.875], [2.95, 0.784, 11.738], [8.566, 9.141, 22.063], [6.676, 9.965, 14.623]]}, "structure_after_r2SCAN": {"cell_angstrom": [10.5, 10.5, 31.0], "elements": "Si O O Si Si O O O O Si O O O Si O Si O Si O O O O Si O Si Si Si Si O O Si O O O Si Si Si Si O O O O Si O O O Si O O O O O O O O Si O O O O O O O O O Si O Si O Si O Si O O O Hf O O Hf O Hf Hf Hf O O Hf Hf O Hf O O O Hf O Hf O O O O O Hf Hf O O Hf O Hf O O O O O O Hf Hf O O Hf O O O O O Hf O Hf O O O Hf O Hf O O O Hf Hf O O Hf O O O O O Mo O O Mo Te O O O O O O O Te Mo O O O O Mo Mo O O O O Mo O O O O", "tags": "011110101110101011011100011100110011010010000101001111111101111000100001212211212121211222211211112122212211112111122122121122222212211212112121111111111111111111111111111111", "positions_angstrom": [[6.169, 8.598, 8.664], [0.394, 10.294, 11.788], [9.716, 3.185, 9.799], [9.395, 10.008, 11.191], [7.731, 3.849, 14.947], [3.147, 6.063, 6.905], [3.292, 5.141, 10.741], [7.966, 6.501, 6.161], [5.471, 8.028, 10.035], [6.929, 10.212, 12.937], [5.993, 1.304, 18.058], [3.481, 0.656, 8.324], [9.982, 3.109, 12.373], [1.668, 5.991, 7.595], [6.297, 8.866, 12.344], [1.436, 3.488, 6.296], [2.745, 9.071, 13.117], [3.194, 3.559, 11.012], [7.749, 8.847, 8.855], [0.992, 2.039, 14.308], [5.421, 1.17, 10.298], [1.859, 7.093, 11.776], [9.06, 3.06, 6.641], [9.16, 4.525, 7.286], [2.323, 1.757, 8.512], [9.951, 4.099, 11.076], [7.315, 4.818, 11.952], [1.927, 6.023, 10.55], [2.502, 4.258, 5.282], [5.231, 5.897, 5.505], [9.285, 8.327, 8.992], [8.778, 5.145, 11.402], [0.892, 1.212, 9.034], [1.892, 6.64, 9.075], [5.706, 7.563, 11.55], [10.371, 3.191, 13.924], [6.396, 6.218, 6.649], [2.932, 7.446, 12.957], [6.425, 4.864, 7.586], [9.197, 1.808, 7.675], [5.418, 6.473, 16.94], [5.918, 7.503, 7.504], [6.14, 3.351, 7.009], [2.119, 2.193, 6.96], [5.834, 2.175, 8.078], [2.907, 2.841, 9.606], [3.899, 4.96, 5.932], [4.391, 7.19, 12.386], [10.445, 3.09, 5.701], [4.702, 3.563, 6.26], [2.703, 6.734, 14.357], [6.49, 2.968, 15.568], [0.743, 4.978, 10.788], [9.018, 2.886, 14.808], [6.51, 6.164, 11.639], [5.832, 2.175, 11.466], [4.517, 3.061, 11.845], [9.056, 0.704, 10.153], [7.493, 2.953, 6.126], [6.901, 3.382, 11.268], [9.343, 8.483, 10.692], [10.411, 9.189, 8.374], [7.291, 4.558, 13.582], [9.209, 6.753, 8.492], [0.376, 6.528, 6.674], [5.028, 0.92, 8.743], [8.464, 10.266, 12.516], [9.854, 1.72, 9.157], [5.696, 10.062, 8.243], [9.309, 6.097, 7.044], [1.32, 4.409, 7.655], [8.636, 4.086, 20.612], [7.642, 10.367, 23.822], [9.661, 1.462, 17.774], [2.388, 2.632, 25.588], [5.892, 4.003, 24.113], [0.648, 10.603, 19.671], [1.368, 2.92, 19.511], [4.144, 6.587, 25.215], [7.698, 5.365, 20.807], [2.392, 4.002, 24.115], [1.938, 5.287, 15.477], [9.391, 9.253, 24.115], [3.809, 0.981, 19.68], [5.895, 5.441, 25.639], [7.832, 1.094, 21.784], [10.518, 3.152, 18.109], [7.641, 7.841, 23.631], [0.644, 6.588, 25.215], [0.639, 7.84, 23.631], [9.392, 7.883, 25.588], [6.045, 9.072, 21.896], [2.405, 10.184, 20.326], [5.894, 10.692, 25.638], [9.392, 10.397, 18.846], [2.732, 9.118, 21.979], [0.517, 6.739, 16.156], [5.702, 1.111, 21.399], [2.389, 7.882, 25.59], [10.173, 8.71, 18.018], [2.391, 9.252, 24.117], [7.644, 6.588, 25.214], [4.137, 7.84, 23.632], [4.342, 1.091, 15.849], [0.642, 1.339, 25.213], [0.642, 10.366, 23.825], [0.81, 2.514, 21.53], [1.924, 8.095, 19.701], [2.533, 8.724, 17.134], [5.405, 9.032, 17.184], [0.638, 2.59, 23.629], [7.654, 10.494, 19.933], [9.718, 1.296, 21.587], [5.751, 4.966, 20.513], [5.586, 10.578, 19.714], [9.392, 10.691, 25.639], [4.136, 2.59, 23.629], [3.985, 7.577, 17.989], [0.644, 5.117, 23.826], [2.393, 10.69, 25.639], [2.421, 3.697, 22.023], [5.889, 2.633, 25.584], [10.024, 7.032, 21.113], [4.059, 7.632, 21.481], [2.395, 5.44, 25.64], [4.142, 1.339, 25.213], [9.389, 2.633, 25.584], [4.142, 5.116, 23.825], [5.89, 7.883, 25.587], [9.392, 4.004, 24.113], [4.148, 6.248, 19.615], [7.643, 1.34, 25.212], [4.141, 10.366, 23.825], [3.189, 3.83, 14.732], [1.455, 3.963, 17.055], [5.892, 9.254, 24.114], [4.019, 2.413, 21.502], [7.638, 2.592, 23.628], [5.563, 3.785, 22.044], [2.835, 4.456, 18.658], [9.393, 5.442, 25.639], [8.063, 4.946, 16.126], [7.643, 5.119, 23.823], [5.722, 6.578, 21.731], [2.309, 1.162, 21.705], [2.16, 9.905, 11.544], [6.222, 1.156, 12.676], [0.361, 9.451, 15.377], [6.884, 9.17, 16.157], [2.803, 2.302, 13.721], [0.439, 4.616, 14.381], [8.042, 9.947, 17.176], [4.117, 3.398, 17.343], [7.718, 7.014, 18.44], [2.128, 3.305, 12.248], [2.416, 6.423, 21.856], [6.478, 4.573, 18.485], [7.609, 7.912, 21.58], [5.248, 2.223, 16.724], [1.192, 5.47, 19.449], [4.197, 3.657, 19.915], [7.474, 7.607, 15.791], [7.696, 2.766, 20.665], [1.146, 6.77, 20.641], [0.789, 8.413, 16.636], [2.943, 5.991, 17.293], [9.27, 4.209, 19.118], [2.682, 9.173, 10.137], [4.386, 8.885, 19.729], [7.02, 5.859, 17.4], [9.777, 4.007, 21.781], [2.978, 0.913, 11.642], [8.841, 9.327, 21.974], [6.757, 10.105, 14.591]]}, "run_times": ["melt and quench of 2 cells with the learned potential PET-MAD, 64 runs (174 atoms): 2,649 to 7,517 s each on 4 vCPUs (AMD EPYC, Intel Xeon).", "r²SCAN relaxation, 128 runs (174 atoms): 119 to 996 s each on 16 vCPUs (AMD EPYC, Intel Xeon).", "HSE06 single point, 4 runs (174 atoms): 611 to 1,104 s each on 16 vCPUs (AMD EPYC, Intel Xeon)."]}